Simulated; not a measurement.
{"formula": "MgZnAl2", "space_group": "I4/mmm", "property": "electric field gradients and quadrupole couplings", "method": {"name": "r²SCAN", "program": "dft", "known_error": "In our tests on 74 crystals, 83 quadrupole couplings of various elements lay typically 10% from the measured ones, and within 25% four times in five, though small ones can be far off."}, "notes": ["The gradients are for atoms at rest. Vzz is the tensor's principal value of largest size. A coupling is the size of eQVzz/h, for the isotope's tabulated quadrupole moment Q (Stone, IAEA, INDC(NDS)-0833, 2021)."], "caution": "Some of these results are doubtful; see the notes after them.", "values": {"sites": {"Mg": {"Vzz_1e21_V_per_m2": -0.46, "asymmetry": 0.0, "isotope": "25Mg", "quadrupole_coupling_size_MHz": 2.2, "highest_NQR_line_MHz": 0.659}, "Zn": {"Vzz_1e21_V_per_m2": 0.46, "asymmetry": 0.0, "isotope": "67Zn", "quadrupole_coupling_size_MHz": 1.36, "highest_NQR_line_MHz": 0.409}, "Al": {"Vzz_1e21_V_per_m2": 0.52, "asymmetry": 0.0, "Vzz_axis": "along c", "isotope": "27Al", "quadrupole_coupling_size_MHz": 1.83, "highest_NQR_line_MHz": 0.55}}}, "structure": {"cell": {"a": 4.022, "c": 8.423}, "sites": [["Mg", "2a", 0, 0, 0], ["Zn", "2b", 0, 0, 0.5], ["Al", "4d", 0, 0.5, 0.25]], "relaxed_in": "r²SCAN", "starting_structure": "a calculated one from the Alexandria database"}, "ground_state": {"method": "r²SCAN", "program": "dft", "energy_above_hull_meV_per_atom": 93, "magnetic_order": "none"}, "notes_on_the_results": {"notes": ["By Löwdin's projections, Al's p orbital along the axis of Vzz holds 1.06 electrons, and the two across it 0.85 each on average. These counts move charge from anions to cations, so they compare only between sites with like neighbours, and to about 0.03 electron. In our tests such counts followed large changes of a gradient, but not always those of about 10%.", "At Mg and Zn, a coarser mesh of k-points may change the gradient by up to a quarter, or by 0.04 × 10²¹ V/m² where it is small."]}, "run_times": {"this_property": ["r²SCAN single point with electric field gradients (4 atoms, 16,000 k-points): 12 s on 16 vCPUs (Intel Xeon).", "r²SCAN single point with electric field gradients (4 atoms, 6,400 k-points): 35 s on 4 vCPUs (Intel Xeon).", "r²SCAN single point (4 atoms, 3,200 k-points): 24 s on 4 vCPUs (Intel Xeon).", "Together these used 7.1 vCPU-minutes."]}}